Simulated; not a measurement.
{"formula": "K2Ca(CO3)2", "space_group": "R-3m", "property": "electronic permittivity and Born charges", "method": {"name": "HSE06 perturbation theory, with the ions held, on the structure from r²SCAN", "program": "dft", "known_error": "In our tests of HSE06 on 19 crystals without moments, the electronic permittivity was typically 2% from the measured one, and at worst 35% too low."}, "notes": ["The indices and the reflectance, at normal incidence, hold well below the gap and above the vibrations, and the polarisability is by Clausius and Mossotti's relation. A single permittivity is a mean over directions, and the single index and the reflectance follow from the mean electronic permittivity. The principal indices are listed lowest first, and the birefringence is their spread.", "Tensors have x along a and y in the plane of a and b, and a Born tensor is that of the atom at its site's listed position, with a row for each direction of the field.", "The structure's stability wasn't tested in HSE06.", "The remaining notes are on the crystal's structure and ground state.", "The gap in r²SCAN is typically 20 to 30% too narrow, by our tests."], "structure": {"cell": {"a": 5.381, "c": 17.994}, "sites": [["K", "6c", 0, 0, 0.2088], ["Ca", "3a", 0, 0, 0], ["C", "6c", 0, 0, 0.4125], ["O", "18h", 0.1382, 0.8618, 0.5871]], "relaxed_in": "r²SCAN", "starting_structure": "a measured one from the Crystallography Open Database"}, "values": {"electronic_permittivity": 2.4, "refractive_index": 1.55, "principal_refractive_indices": [1.449, 1.599, 1.599], "birefringence": 0.15, "reflectance_below_the_gap": 0.047, "electronic_polarisability_Å3_per_formula_unit": 11.4, "electronic_permittivity_tensor": [[2.56, 0, 0], [0, 2.56, 0], [0, 0, 2.1]], "born_charges_e": [{"site": "K", "mean": 1.19, "tensor": [[1.24, 0, 0], [0, 1.24, 0], [0, 0, 1.11]]}, {"site": "Ca", "mean": 2.58, "tensor": [[2.69, 0, 0], [0, 2.69, 0], [0, 0, 2.35]]}, {"site": "C", "mean": 2.23, "tensor": [[3.17, 0, 0], [0, 3.17, 0], [0, 0, 0.34]]}, {"site": "O", "mean": -1.57, "tensor": [[-2.3, 0.67, -0.18], [0.67, -1.53, 0.1], [-0.1, 0.06, -0.88]]}]}, "measured": ["The measured refractive index is 1.453, for visible light polarised along c (quoted by Fleischer et al., U.S. Geological Survey Bulletin 1627, 1984).", "The measured refractive index is 1.605, for visible light polarised in the basal plane (quoted by Fleischer et al., U.S. Geological Survey Bulletin 1627, 1984).", "An index that is measured with visible or near-infrared light lies above its long-wavelength limit, and the more so the nearer the light is to the gap."], "ground_state": {"method": "r²SCAN", "program": "dft", "energy_above_hull_meV_per_atom": 0, "magnetic_order": "none"}, "run_times": {"this_property": ["HSE06 single point (11 atoms, 25 k-points): 4 s on 16 vCPUs (AMD EPYC).", "HSE06 DFPT permittivity and Born charges with their ground state (11 atoms, 25 k-points, further k-points of its own for the field's response): 24 s on 16 vCPUs (AMD EPYC).", "Together these used 7.5 vCPU-minutes."]}}